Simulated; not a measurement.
{"formula": "Cs2PbBi", "space_group": "Pbcm", "property": "electric field gradients and quadrupole couplings", "method": {"name": "r²SCAN+rVV10", "program": "dft", "known_error": "In our tests on 74 crystals, 83 quadrupole couplings of various elements lay typically 10% from the measured ones, and within 25% four times in five, though small ones can be far off."}, "notes": ["The gradients are for atoms at rest. Vzz is the tensor's principal value of largest size. A coupling is the size of eQVzz/h, for the isotope's tabulated quadrupole moment Q (Stone, IAEA, INDC(NDS)-0833, 2021, and for Bi arXiv:2503.19488). A site's number counts its element's sites in the structure's order. The gradients are calculated with harder PAW data than usual, which can change the gradients at elements other than Bi by about a tenth.", "Spin–orbit coupling is left out, which can move the gradients at and beside Pb and Bi. In our tests it moved some heavy elements' by next to nothing, and Bi's in Bi₂Se₃ by over half."], "caution": "Some of these results are doubtful; see the notes after them.", "structure": {"cell": {"a": 7.405, "b": 14.414, "c": 6.749}, "sites": [["Cs", "4d", 0.1048, 0.1595, 0.25], ["Cs", "4d", 0.332, 0.4844, 0.25], ["Pb", "4c", 0.5959, 0.25, 0], ["Bi", "4d", 0.1718, 0.8858, 0.25]], "relaxed_in": "r²SCAN+rVV10", "starting_structure": "a guess, made by putting other elements into another crystal's structure, and relaxing or resizing it with learned potentials"}, "values": {"sites": {"Cs1": {"Vzz_1e21_V_per_m2": -5.56, "asymmetry": 0.33, "isotope": "133Cs", "quadrupole_coupling_size_MHz": 0.461, "highest_NQR_line_MHz": 0.098}, "Cs2": {"Vzz_1e21_V_per_m2": 3.77, "asymmetry": 0.76, "isotope": "133Cs", "quadrupole_coupling_size_MHz": 0.313, "highest_NQR_line_MHz": 0.063}, "Pb": {"Vzz_1e21_V_per_m2": -23.0, "asymmetry": 0.9}, "Bi": {"Vzz_1e21_V_per_m2": -67.7, "asymmetry": 0.41, "Vzz_axis": "at 86° to its shortest bond (to Pb)", "isotope": "209Bi", "quadrupole_coupling_size_MHz": 691, "highest_NQR_line_MHz": 114}}}, "ground_state": {"method": "r²SCAN+rVV10", "program": "dft", "energy_above_hull_meV_per_atom": 0, "magnetic_order": "none"}, "notes_on_the_results": {"notes": ["By Löwdin's projections, Bi's p orbital along the axis of Vzz holds 1.40 electrons, and the two across it 1.07 each on average. These counts move charge from anions to cations, so they compare only between sites with like neighbours, and to about 0.03 electron. In our tests such counts followed large changes of a gradient, but not always those of about 10%.", "At Cs1, Cs2 and Pb, a coarser mesh of k-points may change the gradient by up to a quarter, or by 0.04 × 10²¹ V/m² where it is small.", "Where the asymmetry is near 1, Vzz's sign and axis say little.", "The remaining notes are on the crystal's structure and ground state.", "The ground state's bands, in r²SCAN+rVV10, touch or overlap only slightly, and that functional can close a real gap.", "Spin–orbit coupling takes the ground state's density of states at the Fermi level from 0.15 to 0.10 per eV per atom."]}, "run_times": {"this_property": ["r²SCAN+rVV10 single point with electric field gradients, 2 runs (16 atoms, 800 eV cutoff): 1.7 min (144 k-points) and 2.7 min (294 k-points) on 16 vCPUs (Intel Xeon).", "r²SCAN+rVV10 single point (16 atoms, 144 k-points): 51 s on 16 vCPUs (Intel Xeon).", "Together these used 84 vCPU-minutes."]}}